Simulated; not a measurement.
{"formula": "Sr2InPuO6", "space_group": "P2_1/c", "property": "relaxed structure and formation energy", "method": {"name": "r²SCAN+U (U = 1 eV on Pu)", "program": "dft", "known_error": "On 18 oxides and halides of Np and Pu in our tests, each left out of the fit of its elements' energies, it missed measured formation enthalpies by 0.04 eV per atom on average, but, partly against estimated enthalpies, it put some halides 0.05 to 0.27 too low."}, "notes": ["A learned potential took the relaxation's first steps, and DFT finished it. No distortion of lower symmetry was looked for, except any that an order of spins or orbitals brings, so the crystal may be unstable against one.", "The values with spin–orbit coupling rest on a further run, with no atom moved and the spins started along c. All the others leave it out.", "The hull is built from a list of measured and predicted phases of these elements, in the same method. Most of those were relaxed by a learned potential and then loosely by DFT, which in a few left the potential's cell as it was.", "The energies of the metals with a U, and of O₂, F₂ and Cl₂, each have a shift that is fitted to measured formation enthalpies.", "The density takes Pu's mass number as 244.", "A label such as O1 counts that element's sites, in the structure's order.", "Our list of phases has no other structure of this formula, so none was compared.", "The moments on plutonium are the spins alone, without the orbital moment, which opposes the spin and is usually as large or larger. The real moments on plutonium, and their order, may be quite different, or they may vanish.", "Plutonium has no stable isotope, so this crystal is radioactive.", "The formation energy isn't corrected for spin–orbit coupling.", "In our tests on NpO₂ and PuO₂, the gap in r²SCAN+U was 0.9 to 1.4 eV too narrow (against the measured gaps in McCleskey et al., J. Appl. Phys. 113, 013515, 2013).", "r²SCAN+U can choose the wrong magnetic order, or give one to a crystal that really has none."], "caution": "Some of these results are doubtful; see the notes after them.", "structure": {"cell": {"a": 5.862, "b": 5.962, "c": 10.172, "beta": 125.01}, "sites": [["Sr", "4e", 0.2388, 0.0423, 0.7489], ["In", "2a", 0, 0, 0], ["Pu", "2d", 0.5, 0, 0.5], ["O", "4e", 0.1631, 0.2049, 0.4545], ["O", "4e", 0.248, 0.7106, 0.452], ["O", "4e", 0.3406, 0.0294, 0.2519]], "relaxed_in": "r²SCAN+U (U = 1 eV on Pu)", "before_relaxation": {"source": "a calculated one from the Alexandria database", "space_group": "P2_1/c", "cell": {"a": 5.904, "b": 6.018, "c": 10.259, "beta": 125.01}, "sites": [["Sr", "4e", 0.2391, 0.0426, 0.7491], ["In", "2a", 0, 0, 0], ["Pu", "2d", 0.5, 0, 0.5], ["O", "4e", 0.1641, 0.2031, 0.4544], ["O", "4e", 0.2501, 0.7116, 0.4517], ["O", "4e", 0.3425, 0.0309, 0.2533]]}}, "values": {"formation_energy_eV_per_atom": -2.906, "energy_above_hull_meV_per_atom": 2, "band_gap_eV": 1.78, "gap_is_direct": false, "least_direct_gap_eV": 1.85, "density_g_per_cm3": 7.19, "volume_Å3_per_atom": 14.56, "magnetic_order": "ferromagnetic", "kind_of_order_is_decided_in_this_method": true, "net_moment_μB_per_formula_unit": 3.0, "band_gap_with_spin_orbit_eV": 1.77, "dimensions_of_bonding": 3, "is_polar": false, "nearest_neighbours_Å": {"Pu–O": 2.14, "In–O": 2.17, "Sr–O": 2.51}, "neighbours": {"Sr": "8 O at 2.51 to 2.97 Å [2 more O at 3.42 to 3.46 Å]", "In": "6 O (2 at 2.17 and 4 at 2.18 Å) [InO₆ octahedron]", "Pu": "6 O at 2.14 Å [PuO₆ octahedron]", "O1": "1 Pu at 2.14 Å, 1 In at 2.18 Å and 3 Sr (1 at 2.53, 1 at 2.81 and 1 at 2.93 Å)", "O2": "1 Pu at 2.14 Å, 1 In at 2.18 Å and 3 Sr (1 at 2.53, 1 at 2.79 and 1 at 2.97 Å)", "O3": "1 Pu at 2.14 Å, 1 In at 2.17 Å and 2 Sr at 2.51 and 2.62 Å"}, "shortest_distances_of_other_pairs_Å": {"Sr–In": 3.43, "Sr–Pu": 3.44}, "lowest_mixture_of_other_formulas": [{"formula": "Sr2Pu2O7", "space_group": "P-1", "share_of_atoms": 0.367, "formation_energy_eV_per_atom": -3.25, "structure_is_by_analogy": true}, {"formula": "SrIn2O4", "space_group": "Pnma", "share_of_atoms": 0.35, "formation_energy_eV_per_atom": -2.327, "structure_is_from": "the Materials Project"}, {"formula": "Sr3PuO6", "space_group": "R-3", "share_of_atoms": 0.167, "formation_energy_eV_per_atom": -3.084, "structure_is_from": "Alexandria"}, {"formula": "Sr2PuO4", "space_group": "Pbam", "share_of_atoms": 0.117, "formation_energy_eV_per_atom": -3.325, "structure_is_by_analogy": true}], "energy_above_that_mixture_meV_per_atom": 2}, "notes_on_the_results": {"notes": ["Through its 8 O, Sr shares faces with 1 In and 1 Pu, edges with 4 Sr, 2 In and 2 Pu, and corners with 6 Sr, 1 In and 1 Pu. Through its 6 O, In shares faces with 2 Sr, edges with 4 Sr, and corners with 2 Sr and 6 Pu. Through its 6 O, Pu shares faces with 2 Sr, edges with 4 Sr, and corners with 2 Sr and 6 In.", "The formation energy is relative to fcc Sr (ferromagnetic in r²SCAN, unlike the real metal; the moments lower that metal by about 8 meV per Sr atom), tetragonal In, Pu's fitted energy and O₂'s fitted energy.", "Occupations of the f shells' natural orbitals, out of 1 for each spin, with U = 1 eV on Pu: Pu, majority 0.99 × 3, 0.31 × 2, 0.30, 0.02 and minority 0.21, 0.20 × 2, 0.08 × 2, 0.07, 0.00. These 5f orbitals are found without spin–orbit coupling, which would mix them, so the real states are combinations of them.", "The electrons with a U may settle in several states, and this is the lowest that a search found in this cell.", "The band gap is indirect, from the zone-boundary point k = (0.5, 0, 0) to the zone-boundary point k = (0, 0.5, 0.5). Both edges of the gap belong to the majority spin. The least direct gap within one spin lies at the zone-boundary point k = (0.5, 0, 0). Here k is in the reciprocal axes of the conventional cell."]}, "run_times": {"relaxation_and_ground_state": ["The learned potential PET-OMat, first guess at the structure, which DFT may not use (20 atoms): 9 s on 4 vCPUs (AMD EPYC).", "r²SCAN+U single point, 10 runs (20 atoms): from 25 s (24 k-points, light settings) to 2.4 min (36 k-points, spin-polarised) on 4 vCPUs (Intel Xeon), summing to 11 min.", "r²SCAN+U single point, 12 runs (spin-polarised): from 32 s (40 atoms, 12 k-points, light settings) to 9.2 min (40 atoms, 80 k-points) on 16 vCPUs (Intel Xeon), summing to 26 min.", "r²SCAN+U search for the lowest filling of the orbitals, 2 runs (20 atoms, 8 k-points, spin-polarised, light settings): 37 s to 2.8 min each on 4 vCPUs (Intel Xeon).", "r²SCAN+U relaxation (20 atoms, 36 k-points, spin-polarised, 7 steps): 2.6 min on 16 vCPUs (Intel Xeon).", "r²SCAN+U single point with band energies, 4 runs (20 atoms, spin-polarised): from 42 s (24 k-points, bands at 17 k-points) to 1.8 min (160 k-points, bands at 96 k-points) on 16 vCPUs (Intel Xeon), summing to 4.8 min.", "r²SCAN+U+SOC single point with band energies (20 atoms, 24 k-points, bands at 17 k-points): 3.5 min on 16 vCPUs (Intel Xeon).", "Together these used 11 vCPU-hours."]}}